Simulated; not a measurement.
{"formula": "BaCu4TiO(PO4)4", "space_group": "P42_12", "property": "phonon spectrum", "method": {"name": "harmonic phonons by finite displacements in r²SCAN", "program": "The DFT code for the forces and phonopy 4.13 for the interpolation, with our own scripts for the force constants and sums", "known_error": "In our tests of r²SCAN on magnetic insulators, mostly with a U, the highest optical frequency at Γ, without any longitudinal shift, was typically 1% from the measured one and at worst 35% (17 crystals), and the entropy, which lacks the spins' part, up to 22% too low (4)."}, "notes": ["The force constants are from frozen waves at 6 distinct wavevectors, on a superlattice that is at least 14 Å across.", "The LO–TO splitting is from Born charges and ε∞ found by perturbation theory with PBEsol+U, on the crystal as relaxed in PBEsol+U, with a U of 7 eV on Cu, so the longitudinal modes and the highest frequency are less sure than the rest.", "The optical frequencies at Γ are without the shift of the longitudinal modes.", "The sums over the modes are given whether or not the crystal survives to each temperature, and leave out anharmonicity, thermal expansion and the spins' part.", "An instability between the calculated wavevectors could be missed, as could a weak one to a uniform strain.", "The Debye temperature is that of a Debye spectrum with the same mean frequency, and can lie far from the usual one, which rests on the sound waves.", "The dispersion's lines are in the reciprocal axes of the conventional cell, and run from Γ up to the wave that doubles the primitive cell. A point with * is interpolated, which is least sure for the lowest branches, and can make a real mode imaginary. At ζ = 0 the longitudinal modes have their shift for that direction. Only the lowest and the highest modes are listed, and … stands for the rest.", "The remaining notes are on the crystal's structure and ground state.", "r²SCAN can choose the wrong magnetic order, or give one to a crystal that really has none."], "caution": "The crystal's structure or ground state is in some doubt; see the notes after the results.", "structure": {"cell": {"a": 9.604, "c": 7.147}, "sites": [["Ba", "2a", 0, 0, 0], ["Cu", "8g", 0.0133, 0.2684, 0.4033], ["Ti", "2c", 0, 0.5, 0.9801], ["P", "8g", 0.1912, 0.7201, 0.7389], ["O", "2c", 0, 0.5, 0.2175], ["O", "8g", 0.1091, 0.6645, 0.9065], ["O", "8g", 0.123, 0.8379, 0.2698], ["O", "8g", 0.1346, 0.6512, 0.5545], ["O", "8g", 0.1543, 0.182, 0.2463]], "relaxed_in": "r²SCAN", "starting_structure": "a measured one from the Crystallography Open Database"}, "values": {"has_imaginary_modes": false, "highest_frequency_cm-1": 1184, "optical_frequencies_at_gamma_cm-1": [52, 62, 62, 64, 64, 76, 85, 85, 87, 97, 97, 97, 102, 107, 115, 117, 117, 125, 125, 136, 140, 147, 153, 153, 154, 156, 156, 162, 165, 170, 170, 170, 174, 174, 181, 181, 184, 201, 202, 203, 203, 204, 204, 215, 215, 217, 218, 218, 225, 225, 234, 238, 243, 251, 252, 252, 259, 272, 272, 295, 295, 299, 302, 310, 310, 316, 316, 316, 320, 328, 328, 337, 337, 341, 346, 346, 346, 372, 376, 395, 401, 406, 406, 408, 410, 410, 421, 431, 431, 437, 437, 442, 443, 468, 510, 510, 518, 531, 531, 531, 539, 546, 546, 548, 550, 550, 558, 559, 560, 584, 584, 587, 601, 601, 613, 623, 623, 628, 644, 644, 646, 649, 649, 649, 673, 836, 836, 901, 910, 925, 925, 928, 928, 947, 961, 973, 977, 989, 989, 990, 990, 1005, 1016, 1018, 1024, 1028, 1028, 1030, 1030, 1036, 1048, 1069, 1069, 1083, 1083, 1086, 1123, 1138, 1158], "highest_longitudinal_frequency_at_gamma_cm-1": 1181, "frequencies_at_zone_boundary_cm-1": {"Z": [43, 43, 61, 61, 64, 72, 72, 76, 80, 80, 85, 85, 92, 105, 106, 107, 107, 107, 111, 111, 129, 129, 133, 147, 148, 148, 149, 155, 155, 158, 159, 167, 167, 171, 171, 177, 177, 177, 183, 190, 190, 191, 197, 203, 205, 205, 205, 206, 218, 228, 234, 234, 235, 238, 241, 248, 248, 254, 254, 257, 270, 270, 290, 290, 301, 302, 302, 302, 309, 309, 309, 311, 330, 332, 340, 340, 341, 350, 350, 356, 368, 378, 391, 391, 396, 402, 407, 413, 413, 432, 436, 436, 439, 442, 442, 446, 476, 512, 512, 516, 522, 532, 533, 533, 534, 534, 547, 547, 548, 557, 557, 560, 583, 600, 605, 609, 614, 614, 622, 622, 635, 639, 639, 644, 651, 651, 654, 667, 846, 876, 901, 910, 916, 916, 942, 942, 947, 973, 975, 977, 989, 989, 990, 990, 1006, 1010, 1020, 1020, 1024, 1030, 1034, 1035, 1035, 1073, 1073, 1079, 1080, 1080, 1097, 1108, 1138, 1184], "X": [46, 46, 49, 49, 64, 64, 70, 70, 86, 86, 93, 93, 98, 98, 108, 108, 111, 111, 114, 114, 125, 125, 133, 133, 141, 141, 152, 152, 156, 156, 162, 162, 171, 171, 179, 179, 183, 183, 185, 185, 192, 192, 195, 195, 205, 205, 208, 208, 225, 225, 229, 229, 231, 231, 239, 239, 258, 258, 268, 268, 272, 272, 282, 282, 305, 305, 311, 311, 313, 313, 326, 326, 329, 329, 336, 336, 341, 341, 350, 350, 369, 369, 399, 399, 409, 409, 412, 412, 417, 417, 420, 420, 431, 431, 462, 462, 488, 488, 522, 522, 532, 532, 539, 539, 545, 545, 547, 547, 554, 554, 557, 557, 590, 590, 591, 591, 607, 607, 624, 624, 635, 635, 645, 645, 649, 649, 666, 666, 836, 836, 908, 908, 925, 925, 930, 930, 952, 952, 982, 982, 984, 984, 998, 998, 1002, 1002, 1021, 1021, 1027, 1027, 1037, 1037, 1066, 1066, 1076, 1076, 1082, 1082, 1119, 1119, 1149, 1149], "M": [56, 56, 57, 57, 77, 77, 81, 81, 83, 83, 87, 87, 87, 87, 105, 105, 105, 105, 121, 121, 128, 128, 133, 133, 145, 145, 154, 154, 163, 163, 172, 172, 173, 173, 173, 173, 180, 180, 186, 186, 191, 191, 191, 191, 204, 204, 206, 206, 225, 225, 226, 226, 245, 245, 245, 245, 249, 249, 269, 269, 276, 276, 288, 288, 294, 294, 299, 299, 314, 314, 314, 314, 322, 322, 344, 344, 352, 352, 354, 354, 366, 366, 407, 407, 408, 408, 416, 416, 419, 419, 430, 430, 430, 430, 435, 435, 505, 505, 509, 509, 534, 534, 535, 535, 546, 546, 547, 547, 552, 552, 555, 555, 584, 584, 598, 598, 615, 615, 622, 622, 631, 631, 641, 641, 654, 654, 664, 664, 836, 836, 910, 910, 928, 928, 928, 928, 949, 949, 990, 990, 991, 991, 991, 991, 996, 996, 1029, 1029, 1030, 1030, 1040, 1040, 1068, 1068, 1075, 1075, 1083, 1083, 1114, 1114, 1145, 1145], "R": [60, 60, 66, 66, 70, 70, 80, 80, 84, 84, 88, 88, 101, 101, 108, 108, 115, 115, 122, 122, 128, 128, 136, 136, 140, 140, 150, 150, 159, 159, 162, 162, 166, 166, 175, 175, 177, 177, 186, 186, 190, 190, 197, 197, 198, 198, 206, 206, 221, 221, 226, 226, 235, 235, 249, 249, 251, 251, 268, 268, 274, 274, 287, 287, 301, 301, 308, 308, 315, 315, 322, 322, 325, 325, 330, 330, 344, 344, 347, 347, 366, 366, 395, 395, 400, 400, 412, 412, 423, 423, 428, 428, 429, 429, 454, 454, 494, 494, 522, 522, 530, 530, 534, 534, 538, 538, 542, 542, 549, 549, 556, 556, 598, 598, 606, 606, 618, 618, 620, 620, 631, 631, 646, 646, 653, 653, 657, 657, 854, 854, 904, 904, 923, 923, 930, 930, 963, 963, 983, 983, 984, 984, 998, 998, 1005, 1005, 1016, 1016, 1031, 1031, 1037, 1037, 1066, 1066, 1070, 1070, 1087, 1087, 1097, 1097, 1160, 1160], "A": [62, 62, 70, 70, 71, 71, 78, 78, 84, 84, 96, 96, 100, 100, 115, 115, 119, 119, 120, 120, 130, 130, 137, 137, 141, 141, 150, 150, 161, 161, 167, 167, 169, 169, 179, 179, 184, 184, 185, 185, 187, 187, 191, 191, 194, 194, 202, 202, 204, 204, 226, 226, 244, 244, 247, 247, 256, 256, 276, 276, 280, 280, 295, 295, 299, 299, 308, 308, 309, 309, 316, 316, 323, 323, 330, 330, 342, 342, 346, 346, 361, 361, 392, 392, 410, 410, 414, 414, 416, 416, 429, 429, 433, 433, 442, 442, 510, 510, 517, 517, 526, 526, 531, 531, 542, 542, 543, 543, 545, 545, 553, 553, 600, 600, 611, 611, 615, 615, 622, 622, 630, 630, 643, 643, 653, 653, 657, 657, 849, 849, 906, 906, 916, 916, 943, 943, 954, 954, 990, 990, 991, 991, 992, 992, 998, 998, 1023, 1023, 1035, 1035, 1039, 1039, 1062, 1062, 1078, 1078, 1092, 1092, 1092, 1092, 1153, 1153]}, "dispersion_cm-1": {"(ζ, 0, 0)": {"ζ = 0": [0, 0, 0, 52, 63, 63, 64, 65, 76, 85, 87, 92, 97, 97, 98, 102, 107, "…", 1086, 1123, 1125, 1138, 1158], "ζ = 1/4*": [22, 29, 49, 60, 61, 65, 67, 68, 75, 86, 91, 92, 93, 97, 99, "…", 1083, 1121, 1122, 1141, 1156], "ζ = 1/2": [46, 46, 49, 49, 64, 64, 70, 70, 86, 86, 93, 93, 98, 98, 108, 108, 111, 111, 114, 114, 125, 125, 133, 133, 141, 141, 152, 152, 156, 156, "…", 1066, 1066, 1076, 1076, 1082, 1082, 1119, 1119, 1149, 1149]}, "(ζ, ζ, 0)": {"ζ = 0": [0, 0, 0, 52, 63, 63, 64, 65, 76, 85, 87, 92, 97, 97, 98, 102, 107, "…", 1086, 1123, 1125, 1138, 1158], "ζ = 1/4*": [30, 46, 59, 62, 67, 68, 70, 73, 83, 85, 88, 89, 96, 96, 100, "…", 1084, 1118, 1119, 1142, 1153], "ζ = 1/2": [56, 56, 57, 57, 77, 77, 81, 81, 83, 83, 87, 87, 87, 87, 105, 105, 105, 105, 121, 121, 128, 128, 133, 133, 145, 145, 154, 154, 163, 163, "…", 1068, 1068, 1075, 1075, 1083, 1083, 1114, 1114, 1145, 1145]}, "(0, 0, ζ)": {"ζ = 0": [0, 0, 0, 52, 63, 63, 64, 64, 76, 85, 85, 87, 97, 97, 97, 102, 109, 116, 117, 117, 125, 125, 136, "…", 1083, 1083, 1083, 1086, 1123, 1138, 1181], "ζ = 1/4*": [27, 27, 55, 56, 58, 63, 69, 73, 77, 88, 89, 89, 95, 95, 95, "…", 1083, 1090, 1117, 1138, 1183], "ζ = 1/2": [43, 43, 61, 61, 64, 72, 72, 76, 80, 80, 85, 85, 92, 105, 106, 107, 107, 107, 111, 111, 129, 129, "…", 1080, 1080, 1097, 1108, 1138, 1184]}}, "density_of_states": {"bin_width_cm-1": 100, "percent_of_modes": [9, 19, 13, 11, 8, 11, 8, 0, 1, 9, 9, 2]}, "mean_frequency_cm-1": 464, "mean_frequency_by_element_cm-1": {"Ba": 89, "Cu": 210, "Ti": 354, "P": 634, "O": 512}, "debye_temperature_of_the_mean_frequency_K": 889, "widest_gap_cm-1": 162, "branch_groups": [{"branches": 82, "range_cm-1": [0, 378], "kinetic_energy_percent": {"O": 52, "Cu": 27}}, {"branches": 30, "range_cm-1": [391, 560], "kinetic_energy_percent": {"O": 76, "P": 14}}, {"branches": 16, "range_cm-1": [583, 673], "kinetic_energy_percent": {"O": 78, "P": 17}}, {"branches": 2, "range_cm-1": [835, 888], "kinetic_energy_percent": {"O": 70, "Ti": 27}}, {"branches": 30, "range_cm-1": [901, 1125], "kinetic_energy_percent": {"O": 70, "P": 29}}, {"branches": 2, "range_cm-1": [1138, 1184], "kinetic_energy_percent": {"O": 63, "P": 36}}], "zero_point_energy_meV_per_atom": 86.2, "vibrational_free_energy_meV_per_atom": {"50 K": 86, "100 K": 84, "200 K": 76, "298 K": 61, "600 K": -17, "1000 K": -173}, "vibrational_entropy_J_per_K_mol_atoms": {"50 K": 1.4, "100 K": 4.7, "200 K": 11.7, "298 K": 17.6, "600 K": 31.3, "1000 K": 42.9}, "isochoric_heat_capacity_J_per_K_mol_atoms": {"50 K": 2.9, "100 K": 7.1, "200 K": 13.1, "298 K": 16.7, "600 K": 21.8, "1000 K": 23.7}, "isochoric_specific_heat_at_298_K_J_per_g_K": 0.541, "mean_on_site_force_constant_N_per_m": {"Ba": 79, "Cu": 229, "Ti": 491, "P": 968, "O": 339}, "rms_displacement_along_one_axis_at_298_K_Å": {"Ba": 0.098, "Cu": 0.088, "Ti": 0.07, "P": 0.072, "O": 0.096}, "rms_displacement_along_one_axis_at_0_K_Å": {"Ba": 0.04, "Cu": 0.043, "Ti": 0.039, "P": 0.04, "O": 0.058}, "rms_displacement_by_axis_at_298_K_Å": {"Ba": {"c": 0.085, "perpendicular to c": 0.104}, "Cu": {"c": 0.093, "perpendicular to c": 0.085}, "Ti": {"c": 0.065, "perpendicular to c": 0.072}, "P": {"c": 0.078, "perpendicular to c": 0.068}, "O": {"c": 0.099, "perpendicular to c": 0.095}}}, "ground_state": {"method": "r²SCAN", "program": "dft", "energy_above_hull_meV_per_atom": 0, "magnetic_order": "antiferromagnetic"}, "notes_on_the_results": {"notes": ["The zone's boundary is listed only where a wave doubles the cell. The softest mode there has 43% of its kinetic energy on Cu, 32% on O and 13% on P, and moves the atoms mostly perpendicular to c.", "The forces are those of its calculated antiferromagnetic order at 0 K.", "The remaining notes are on the crystal's structure and ground state.", "Without a U, the gap in r²SCAN of a compound with moments on an open d shell can be several times too narrow."]}, "run_times": {"this_property": ["r²SCAN single point, 188 runs (spin-polarised): from 66 s (54 atoms, 64 k-points) to 6.1 min (108 atoms, 32 k-points) on 16 vCPUs (AMD EPYC), summing to 13 h.", "PBEsol+U single point, 2 runs (54 atoms, 16 k-points, spin-polarised): 52 to 56 s each on 4 vCPUs (AMD EPYC).", "PBEsol+U single point (54 atoms, 72 k-points, spin-polarised): 69 s on 16 vCPUs (AMD EPYC).", "PBEsol+U search for the lowest filling of the orbitals (54 atoms, 4 k-points, spin-polarised, light settings): 75 s on 4 vCPUs (AMD EPYC).", "PBEsol+U relaxation (54 atoms, 16 k-points, spin-polarised, 7 steps): 46 s on 16 vCPUs (AMD EPYC).", "PBEsol+U single point with band energies, 2 runs (54 atoms, 72 k-points, spin-polarised): 76 s (bands at 29 k-points) and 2.0 min (bands at 41 k-points) on 16 vCPUs (AMD EPYC).", "PBEsol+U DFPT permittivity and Born charges with their ground state (54 atoms, 24 k-points, further k-points of its own for the field's response, spin-polarised): 2.7 min on 16 vCPUs (AMD EPYC).", "phonopy, phonon spectrum and thermal properties from given force constants (54 atoms): 10 s on 4 vCPUs (AMD EPYC).", "phonopy, phonon density of states from given force constants (54 atoms): 4 s on 4 vCPUs (AMD EPYC).", "phonopy, phonon dispersion from given force constants (54 atoms): 3 s on 4 vCPUs (AMD EPYC).", "Together these used 214 vCPU-hours."]}}